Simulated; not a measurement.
{"formula": "Y8SiAs3Te4", "space_group": "R-3m", "property": "plasma frequency and Fermi velocity", "method": {"name": "r²SCAN+rVV10", "program": "The DFT code and BoltzTraP2 26.3.1", "known_error": "In our tests on 28 metals, its plasma frequencies missed the measured ones by 13% in the median and were mostly too high, most of all in the magnets Fe and FeSn, at 1.7 and 2.6 times the measured."}, "notes": ["BoltzTraP2 interpolated the bands from 146 irreducible k-points. The sums over the Fermi surface are at 300 K, without spin–orbit coupling. The plasma frequency is Drude's, unscreened. All electrons are taken to have one mean free path λ, which isn't calculated. Correlations that make electrons heavier are left out."], "values": {"plasma_frequency_eV": 3.81, "rms_fermi_velocity_1e5_m_per_s": 6.71, "resistivity_times_mean_free_path_1e-16_ohm_m2": 23.6, "lowest_plasma_frequency_eV": 3.09, "highest_plasma_frequency_eV": 4.12, "resistivity_times_mean_free_path_along_best_axis_1e-16_ohm_m2": 20.3, "resistivity_times_mean_free_path_along_worst_axis_1e-16_ohm_m2": 34.8}, "structure": {"cell": {"a": 8.391, "c": 21.067}, "sites": [["Y", "6c", 0, 0, 0.2602], ["Y", "18h", 0.1646, 0.8354, 0.0731], ["Si", "3a", 0, 0, 0], ["As", "9e", 0.5, 0, 0], ["Te", "3b", 0, 0, 0.5], ["Te", "9d", 0.5, 0, 0.5]], "relaxed_in": "r²SCAN+rVV10", "starting_structure": "a calculated one from the Alexandria database"}, "ground_state": {"method": "r²SCAN+rVV10", "program": "dft", "energy_above_hull_meV_per_atom": 0, "magnetic_order": "none"}, "notes_on_the_results": {"notes": ["The plasma frequency is 4.12 eV in the ab plane and 3.09 along c, with a root mean square of 3.81. On their own k-mesh, these sums have 0.33 states per eV and atom at the Fermi level.", "The resistivity times λ is 20.3 × 10⁻¹⁶ Ω m² in the ab plane and 34.8 along c, with a harmonic mean of 23.6."]}, "run_times": {"this_property": ["r²SCAN+rVV10 single point with band energies, 5 runs (16 atoms, 5×5×5 k-mesh): from 17 s (bands at 65 k-points) to 37 s (bands at 320 k-points) on 16 vCPUs (AMD EPYC), summing to 2.3 min.", "BoltzTraP2, band interpolation and Boltzmann transport, 3 runs (16 atoms, 4 bands): from 3 s (32 irreducible k-points) to 3 s (146 irreducible k-points) on 4 vCPUs (Intel Xeon), summing to 9 s.", "Together these used 37 vCPU-minutes."]}}